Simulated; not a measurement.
{"formula": "Rb2TiBr4F2", "space_group": "I4/mmm", "property": "effective masses", "method": {"name": "r²SCAN+rVV10 without spin–orbit coupling or phonons, as the bare bands' conductivity masses, averaged over each edge's carriers at 300 K", "program": "The DFT code and BoltzTraP2 26.3.1", "known_error": "In our tests against HSE06 with spin–orbit coupling, r²SCAN's mean masses were 8% off for the electrons of 12 semiconductors and 13% off for the holes of nine, which were mostly too light."}, "notes": ["A carrier's mass is the harmonic mean over directions.", "The distance to the next band is the least at one k-point, among the states within 0.1 eV of the edge.", "Coordinates of k are in the reciprocal axes of the conventional cell.", "The remaining notes are on the crystal's structure and ground state.", "The gap of a halide in r²SCAN+rVV10 is typically 25 to 35% too narrow, by our tests."], "values": {"electron_mass_mₑ": 2.8, "electron_masses_by_direction_mₑ": {"in the ab plane": 1.9, "along c": 34}, "electron_density_of_states_mass_mₑ": 3.9, "effective_density_of_conduction_states_at_300_K_per_cm3": 1.9e+20, "conduction_bottom_at": "zone-boundary point k = (0, 0, 1)", "distance_to_the_next_conduction_band_eV": 0.79, "hole_mass_mₑ": 1.2, "hole_masses_by_direction_mₑ": {"in the ab plane": 0.79, "along c": 21}, "hole_density_of_states_mass_mₑ": 2.0, "effective_density_of_valence_states_at_300_K_per_cm3": 6.9e+19, "valence_top_at": "Γ", "distance_to_the_next_valence_band_eV": 0.27}, "structure": {"cell": {"a": 7.383, "c": 9.322}, "sites": [["Rb", "4d", 0, 0.5, 0.25], ["Ti", "2a", 0, 0, 0], ["Br", "8h", 0.244, 0.244, 0], ["F", "4e", 0, 0, 0.195]], "relaxed_in": "r²SCAN+rVV10", "starting_structure": "a calculated one, made by putting other elements into a structure from the Materials Project or the Crystallography Open Database and relaxing it with the learned potential PET-OMat"}, "ground_state": {"method": "r²SCAN+rVV10", "program": "dft", "energy_above_hull_meV_per_atom": 34, "magnetic_order": "none"}, "run_times": {"this_property": ["r²SCAN+rVV10 single point with band energies (9 atoms, 45 k-points, bands at 27 k-points): 11 s on 4 vCPUs (Intel Xeon).", "r²SCAN+rVV10 single point with band energies, 4 runs (9 atoms, 45 k-points): from 9 s (bands at 110 k-points) to 14 s (bands at 320 k-points) on 16 vCPUs (Intel Xeon), summing to 45 s.", "BoltzTraP2, band interpolation and Boltzmann transport (9 atoms, 4 bands, 329 irreducible k-points): 3 s on 4 vCPUs (AMD EPYC).", "Together these used 13 vCPU-minutes."]}}